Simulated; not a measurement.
{"formula": "NbCoPt6", "space_group": "C2/m", "property": "electric field gradients and quadrupole couplings", "method": {"name": "r²SCAN", "program": "dft", "known_error": "These runs use the DFT code's usual PAW data, as the ground state did."}, "notes": ["The gradients are for atoms at rest. Vzz is the tensor's principal value of largest size. A coupling is the size of eQVzz/h, for the isotope's tabulated quadrupole moment Q (Stone, IAEA, INDC(NDS)-0833, 2021). A site's number counts its element's sites in the structure's order.", "Spin–orbit coupling is left out, which can move the gradients at and beside Pt. In our tests it moved some heavy elements' by next to nothing, and Bi's in Bi₂Se₃ by over half.", "The gradients are those of the magnetic state, whose order, uneven filling of the orbitals or slight distortion can give a site a gradient or an asymmetry that the structure's symmetry forbids. Where it makes a site's atoms differ, the largest is given. An NQR line leaves out the hyperfine field of that order, which would split it.", "The remaining notes are on the crystal's structure and ground state.", "r²SCAN puts the magnetic metals Cr, Fe and Co too low in energy beside many of their compounds, so one that has been made can seem unstable, most of all where that element is among its competing phases.", "r²SCAN can give a metal moments that are too large, or that the real one lacks, and can choose the wrong order."], "caution": "Some of these results are doubtful; see the notes after them.", "structure": {"cell": {"a": 8.848, "b": 3.898, "c": 7.824, "beta": 116.32}, "sites": [["Nb", "2a", 0, 0, 0], ["Co", "2c", 0, 0, 0.5], ["Pt", "4i", 0.2495, 0, 0.8728], ["Pt", "4i", 0.2517, 0, 0.3779], ["Pt", "4i", 0.499, 0, 0.7503]], "relaxed_in": "r²SCAN", "starting_structure": "a calculated one from the Alexandria database"}, "values": {"sites": {"Nb": {"Vzz_1e21_V_per_m2": 0.87, "asymmetry": 0.92, "isotope": "93Nb", "quadrupole_coupling_size_MHz": 6.71, "highest_NQR_line_MHz": 1.04}, "Co": {"Vzz_1e21_V_per_m2": -4.56, "asymmetry": 0.22, "isotope": "59Co", "quadrupole_coupling_size_MHz": 46.3, "highest_NQR_line_MHz": 9.88}, "Pt1": {"Vzz_1e21_V_per_m2": 2.92, "asymmetry": 0.22, "Vzz_axis": "at 88° to its shortest bond (to Pt)"}, "Pt2": {"Vzz_1e21_V_per_m2": 3.02, "asymmetry": 0.73, "Vzz_axis": "at 79° to its shortest bond (to Pt)"}, "Pt3": {"Vzz_1e21_V_per_m2": -14.2, "asymmetry": 0.01, "Vzz_axis": "at 44° to its shortest bond (to Pt)"}}}, "ground_state": {"method": "r²SCAN", "program": "dft", "energy_above_hull_meV_per_atom": 28, "magnetic_order": "ferromagnetic"}, "notes_on_the_results": {"notes": ["By Löwdin's projections in the DFT code, Pt1's d orbitals hold 8.93 electrons, and dxy + dx²−y² − (dxz + dyz)/2 − dz² is −0.01, with z along the axis of Vzz; Pt2's d orbitals hold 8.98 electrons, and dxy + dx²−y² − (dxz + dyz)/2 − dz² is −0.04, with z along the axis of Vzz; Pt3's d orbitals hold 9.01 electrons, and dxy + dx²−y² − (dxz + dyz)/2 − dz² is −0.03, with z along the axis of Vzz. These counts move charge from anions to cations, so they compare only between sites with like neighbours, and to about 0.03 electron. A positive imbalance makes Vzz more positive, but uneven p orbitals, which aren't counted, often outweigh it.", "The gradient at Pt1, Pt2 and Pt3 is what is left of large parts that cancel.", "At Nb and Co, a coarser mesh of k-points may change the gradient by up to a quarter, or by 0.04 × 10²¹ V/m² where it is small.", "We haven't compared a gradient at Pt1, Pt2 and Pt3 with measurement, so the known error doesn't cover it.", "Where the asymmetry is near 1, Vzz's sign and axis say little."]}, "run_times": {"this_property": ["r²SCAN single point with electric field gradients (8 atoms, 3,630 k-points, spin-polarised): 2.4 min on 16 vCPUs (Intel Xeon).", "r²SCAN single point with electric field gradients on a coarser k-mesh as a check (8 atoms, 1,728 k-points, spin-polarised): 1.7 min on 16 vCPUs (Intel Xeon).", "r²SCAN single point (8 atoms, 800 k-points, spin-polarised): 70 s on 16 vCPUs (AMD EPYC).", "Together these used 85 vCPU-minutes."]}}